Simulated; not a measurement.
{"formula": "Cr2RhPt", "space_group": "Pmm2", "property": "orbital make-up of the electronic states", "method": {"name": "r²SCAN, with Löwdin's projections of the states", "program": "our DFT code", "known_error": "In our tests on 61 crystals, our DFT code and VASP agreed within 0.05 eV on a centre and 1 point on a share nine times in ten, but another choice of orbitals often changes a share by 10 to 60% of itself, and typically moves a centre by 0.1 eV, or by 0.3 for an early metal's d and 0.7 for a metal's p."}, "notes": ["Our DFT code projects the states on free atoms' orbitals, made orthogonal by Löwdin's method, and our own script averages over energy, so counts and shares are approximate.", "A shell's centre is the mean energy of the middle 80% of its filled states, over all its element's atoms, and its marks are the means around their 10% and 90% points. Its count includes its share of the bonds, so a formally empty shell has one too.", "Energies are from the Fermi level, and states are counted down to −12 eV, or −17 for Cr 3d. A shell may have gaps between its marks, so its centre is a mean and needn't be a level. Weight in a distant band can pull a mark far out, and the centre too.", "Densities of states are of both spins, and are converged to about 5%, except beside narrow peaks and in dips. Those at the Fermi level are averaged over about 0.1 eV, so beside a steep edge they take in its tail.", "The rest of the states lies in shells that aren't named, such as most elements' outer s, or in no orbital, as between the atoms. Most metals' empty p shells aren't projected on, so their neighbours' counts and shares take in part of that weight.", "These states are calculated without spin–orbit coupling, which would split Pt 5d.", "The remaining notes are on the crystal's structure and ground state.", "r²SCAN puts the magnetic metals Cr, Fe and Co too low in energy beside many of their compounds, so one that has been made can seem unstable, most of all where that element is among its competing phases.", "r²SCAN can give a metal moments that are too large, or that the real one lacks, and can choose the wrong order.", "r²SCAN's large moments on Cr made several metals' volumes over 5% too large in our tests."], "structure": {"cell": {"a": 2.732, "b": 4.363, "c": 4.687}, "sites": [["Cr", "1a", 0, 0, 0], ["Cr", "1b", 0, 0.5, 0.3511], ["Rh", "1c", 0.5, 0, 0.4984], ["Pt", "1d", 0.5, 0.5, 0.8501]], "relaxed_in": "r²SCAN", "starting_structure": "a calculated one from the Alexandria database"}, "values": {"filled_shells": {"Cr 3d": {"electrons_per_atom": 4.9, "centre_eV": -2.09, "lower_mark_eV": -4.8, "upper_mark_eV": -0.6}, "Rh 4d": {"electrons_per_atom": 8.3, "centre_eV": -2.77, "lower_mark_eV": -5.0, "upper_mark_eV": -0.9}, "Pt 5d": {"electrons_per_atom": 8.9, "centre_eV": -4.14, "lower_mark_eV": -5.8, "upper_mark_eV": -1.6}}, "states_at_the_fermi_level_per_eV_per_atom": 0.74, "mean_states_per_eV_per_atom_in_ranges_from_the_fermi_level": {"−1.5 to 0 eV": 1.24, "−0.3 to 0 eV": 0.72, "0 to 0.3 eV": 0.79, "0 to 1.5 eV": 0.6}, "shares_at_the_fermi_level_percent": {"Cr 3d": 50, "Rh 4d": 19, "Pt 5d": 14, "the rest": 17}, "states_at_the_fermi_level_per_eV_per_atom_of_its_element": {"Cr 3d": 0.74, "Rh 4d": 0.56, "Pt 5d": 0.41}}, "ground_state": {"method": "r²SCAN", "program": "our DFT code", "energy_above_hull_meV_per_atom": 34, "magnetic_order": "antiferromagnetic"}, "notes_on_the_results": {"notes": ["Within 1.5 eV of the Fermi level the density of states, per eV and atom and averaged over about 0.1 eV, is highest (1.76) at −0.90 eV. Within 1.5 eV of the Fermi level it is lowest (0.11) at +1.00 eV."]}, "run_times": {"this_property": ["Our DFT code, r²SCAN single point with density of states (8 atoms, 8×8×8 k-mesh, 2,940-point k-mesh for the density of states, spin-polarised): 50 s on 16 vCPUs (AMD EPYC)."]}}